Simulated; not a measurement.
{"series": "Pd adatoms at steps of Pt", "what_changes": "the step", "about": "These values are gathered from the members' own records, and the series may have further members that aren't given here. A pair of members is compared in the methods that have both. The methods disagree on it if two put it in opposite orders, each by more than any stated margin, and it's otherwise too close to tell if one is within that margin. Signs are counted likewise. A percentage is null where the mean size is within the margin. Agreement between methods doesn't show that they're right.", "quantities": [{"quantity": "barrier for hopping along the step's foot, in eV", "methods_and_checks": ["Plane-wave PAW in the DFT code. Sites and paths were searched on a learned potential that was corrected to each member's first method, and were converged in every semilocal one, while any hybrid's values are single points. The steps lie only four to six rows apart, and wider terraces weren't tried. That, the slab's thinness and its k-mesh can each move a small value by a large part of itself. A barrier for hopping is the highest saddle on the lowest route that was found from the adatom's lowest site to a copy of it, less that site's energy. Against 5 measured barriers along steps, r²SCAN+rVV10's median error is 35% (0.27 eV), and against 10 measured Ehrlich–Schwoebel barriers it is 0.15 eV (120% of their mean size), with 0.68 eV the worst. PBEsol's are 39% and 136%, and RPBE's 30% and 98%. Always guessing the median measured value would err by 18% and 0.05 eV (44%), so both miss our marks. It was noticed afterwards that one measured descent probably counts from a trap at the step's brink. Counted so, r²SCAN+rVV10's median error falls to 0.10 eV (85%), which still misses. Real steps have kinks, at which descent can be easier."], "members": [{"member": "a B step (with a triangular microfacet) of Pt(111)", "note": "Its own record lists a doubt.", "PBEsol": 0.515, "r²SCAN+rVV10": 0.486, "RPBE": 0.377}, {"member": "a close-packed step of Pt(100)", "note": "Its own record lists a doubt.", "r²SCAN+rVV10": 0.539, "PBEsol": 0.587, "RPBE": 0.455}, {"member": "an A step (with a square microfacet) of Pt(111)", "note": "Its own record lists a doubt.", "PBEsol": 0.696, "r²SCAN+rVV10": 0.65, "RPBE": 0.572}], "agreement": {"margin": 0.02, "all methods": {"on_each_member's_sign": {"agree": 3, "disagree": 0}, "on_each_pair's_order": {"agree": 3, "disagree": 0}}, "r²SCAN+rVV10 against PBEsol": {"on_each_member's_sign": {"agree": 3, "disagree": 0}, "on_each_pair's_order": {"agree": 3, "disagree": 0}, "mean_difference": -0.041, "mean_absolute_difference_as_percent_of_the_mean_size": 6.8, "mean_absolute_difference_in_changes_between_members_as_percent_of_their_mean_size": 10.5}, "RPBE against PBEsol": {"on_each_member's_sign": {"agree": 3, "disagree": 0}, "on_each_pair's_order": {"agree": 3, "disagree": 0}, "mean_difference": -0.131, "mean_absolute_difference_as_percent_of_the_mean_size": 21.9, "mean_absolute_difference_in_changes_between_members_as_percent_of_their_mean_size": 7.7}}}, {"quantity": "Ehrlich–Schwoebel barrier, by a hop, in eV", "methods_and_checks": ["Plane-wave PAW in the DFT code. Sites and paths were searched on a learned potential that was corrected to each member's first method, and were converged in every semilocal one, while any hybrid's values are single points. The steps lie only four to six rows apart, and wider terraces weren't tried. That, the slab's thinness and its k-mesh can each move a small value by a large part of itself. An Ehrlich–Schwoebel barrier is the descent's saddle less that of the terrace's hop. Against 5 measured barriers along steps, r²SCAN+rVV10's median error is 35% (0.27 eV), and against 10 measured Ehrlich–Schwoebel barriers it is 0.15 eV (120% of their mean size), with 0.68 eV the worst. PBEsol's are 39% and 136%, and RPBE's 30% and 98%. Always guessing the median measured value would err by 18% and 0.05 eV (44%), so both miss our marks. It was noticed afterwards that one measured descent probably counts from a trap at the step's brink. Counted so, r²SCAN+rVV10's median error falls to 0.10 eV (85%), which still misses. Real steps have kinks, at which descent can be easier."], "members": [{"member": "a B step (with a triangular microfacet) of Pt(111)", "note": "Its own record lists a doubt.", "PBEsol": 0.309, "r²SCAN+rVV10": 0.367, "RPBE": 0.211}, {"member": "a close-packed step of Pt(100)", "note": "Its own record lists a doubt.", "r²SCAN+rVV10": 0.199, "PBEsol": 0.158, "RPBE": 0.081}, {"member": "an A step (with a square microfacet) of Pt(111)", "note": "Its own record lists a doubt.", "PBEsol": 0.141, "r²SCAN+rVV10": 0.177, "RPBE": 0.061}], "agreement": {"margin": 0.02, "all methods": {"on_each_member's_sign": {"agree": 3, "disagree": 0}, "on_each_pair's_order": {"agree": 2, "disagree": 0, "too_close_to_tell": 1}}, "r²SCAN+rVV10 against PBEsol": {"on_each_member's_sign": {"agree": 3, "disagree": 0}, "on_each_pair's_order": {"agree": 2, "disagree": 0, "too_close_to_tell": 1}, "mean_difference": 0.045, "mean_absolute_difference_as_percent_of_the_mean_size": 22.2, "mean_absolute_difference_in_changes_between_members_as_percent_of_their_mean_size": 13.1}, "RPBE against PBEsol": {"on_each_member's_sign": {"agree": 3, "disagree": 0}, "on_each_pair's_order": {"agree": 2, "disagree": 0, "too_close_to_tell": 1}, "mean_difference": -0.085, "mean_absolute_difference_as_percent_of_the_mean_size": 41.9, "mean_absolute_difference_in_changes_between_members_as_percent_of_their_mean_size": 12.5}}}, {"quantity": "Ehrlich–Schwoebel barrier, by exchange, in eV", "methods_and_checks": ["Plane-wave PAW in the DFT code. Sites and paths were searched on a learned potential that was corrected to each member's first method, and were converged in every semilocal one, while any hybrid's values are single points. The steps lie only four to six rows apart, and wider terraces weren't tried. That, the slab's thinness and its k-mesh can each move a small value by a large part of itself. An Ehrlich–Schwoebel barrier is the descent's saddle less that of the terrace's hop. Against 5 measured barriers along steps, r²SCAN+rVV10's median error is 35% (0.27 eV), and against 10 measured Ehrlich–Schwoebel barriers it is 0.15 eV (120% of their mean size), with 0.68 eV the worst. PBEsol's are 39% and 136%, and RPBE's 30% and 98%. Always guessing the median measured value would err by 18% and 0.05 eV (44%), so both miss our marks. It was noticed afterwards that one measured descent probably counts from a trap at the step's brink. Counted so, r²SCAN+rVV10's median error falls to 0.10 eV (85%), which still misses. Real steps have kinks, at which descent can be easier."], "members": [{"member": "a B step (with a triangular microfacet) of Pt(111)", "note": "Its own record lists a doubt.", "PBEsol": 0.554, "r²SCAN+rVV10": 0.531, "RPBE": 0.56}, {"member": "a close-packed step of Pt(100)", "note": "Its own record lists a doubt.", "r²SCAN+rVV10": 0.321, "PBEsol": 0.345, "RPBE": 0.365}, {"member": "an A step (with a square microfacet) of Pt(111)", "note": "Its own record lists a doubt.", "PBEsol": 0.245, "r²SCAN+rVV10": 0.259, "RPBE": 0.231}], "agreement": {"margin": 0.02, "all methods": {"on_each_member's_sign": {"agree": 3, "disagree": 0}, "on_each_pair's_order": {"agree": 3, "disagree": 0}}, "r²SCAN+rVV10 against PBEsol": {"on_each_member's_sign": {"agree": 3, "disagree": 0}, "on_each_pair's_order": {"agree": 3, "disagree": 0}, "mean_difference": -0.011, "mean_absolute_difference_as_percent_of_the_mean_size": 5.3, "mean_absolute_difference_in_changes_between_members_as_percent_of_their_mean_size": 12.3}, "RPBE against PBEsol": {"on_each_member's_sign": {"agree": 3, "disagree": 0}, "on_each_pair's_order": {"agree": 3, "disagree": 0}, "mean_difference": 0.004, "mean_absolute_difference_as_percent_of_the_mean_size": 3.5, "mean_absolute_difference_in_changes_between_members_as_percent_of_their_mean_size": 11.0}}}, {"quantity": "energy at the step's foot, from the terrace, in eV", "methods_and_checks": ["Plane-wave PAW in the DFT code. Sites and paths were searched on a learned potential that was corrected to each member's first method, and were converged in every semilocal one, while any hybrid's values are single points. The steps lie only four to six rows apart, and wider terraces weren't tried. That, the slab's thinness and its k-mesh can each move a small value by a large part of itself. It is negative where the step's foot binds the adatom more strongly than the terrace does. It wasn't checked against measurements."], "members": [{"member": "a B step (with a triangular microfacet) of Pt(111)", "note": "Its own record lists a doubt.", "PBEsol": -0.716, "RPBE": -0.452}, {"member": "a close-packed step of Pt(100)", "note": "Its own record lists a doubt.", "r²SCAN+rVV10": -0.138, "PBEsol": -0.154, "RPBE": -0.044}, {"member": "an A step (with a square microfacet) of Pt(111)", "note": "Its own record lists a doubt.", "PBEsol": -0.88, "RPBE": -0.623}]}, {"quantity": "adsorption energy at the step's foot, in eV", "methods_and_checks": ["Plane-wave PAW in the DFT code. Sites and paths were searched on a learned potential that was corrected to each member's first method, and were converged in every semilocal one, while any hybrid's values are single points. The steps lie only four to six rows apart, and wider terraces weren't tried. That, the slab's thinness and its k-mesh can each move a small value by a large part of itself. An adsorption energy is from the clean slab and the free atom, and is negative where the atom binds. Against 26 measured adsorption energies of metal atoms, nearly all on metals, r²SCAN+rVV10's median error is 26% (0.53 eV; always guessing the measured median gives 15%), and it binds too strongly in 21. That misses our mark of 10%."], "members": [{"member": "a B step (with a triangular microfacet) of Pt(111)", "note": "Its own record lists a doubt.", "PBEsol": -4.272, "r²SCAN+rVV10": -4.316, "RPBE": -2.995}, {"member": "a close-packed step of Pt(100)", "note": "Its own record lists a doubt.", "r²SCAN+rVV10": -4.439, "PBEsol": -4.43, "RPBE": -3.156}, {"member": "an A step (with a square microfacet) of Pt(111)", "note": "Its own record lists a doubt.", "PBEsol": -4.443, "r²SCAN+rVV10": -4.457, "RPBE": -3.177}], "agreement": {"margin": 0.02, "all methods": {"on_each_member's_sign": {"agree": 3, "disagree": 0}, "on_each_pair's_order": {"agree": 2, "disagree": 0, "too_close_to_tell": 1}}, "r²SCAN+rVV10 against PBEsol": {"on_each_member's_sign": {"agree": 3, "disagree": 0}, "on_each_pair's_order": {"agree": 2, "disagree": 0, "too_close_to_tell": 1}, "mean_difference": -0.0223, "mean_absolute_difference_as_percent_of_the_mean_size": 0.5, "mean_absolute_difference_in_changes_between_members_as_percent_of_their_mean_size": 20.5}, "RPBE against PBEsol": {"on_each_member's_sign": {"agree": 3, "disagree": 0}, "on_each_pair's_order": {"agree": 2, "disagree": 0, "too_close_to_tell": 1}, "mean_difference": 1.27, "mean_absolute_difference_as_percent_of_the_mean_size": 29.0, "mean_absolute_difference_in_changes_between_members_as_percent_of_their_mean_size": 6.4}}}]}